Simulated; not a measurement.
{"formula": "C18H15CrNO3", "space_group": "P-1", "property": "relaxed structure and formation energy", "method": {"name": "r²SCAN+rVV10", "program": "dft", "known_error": "On molecular and organic crystals with hydrogen in our tests, none with a Hubbard U, it put 14 formation energies 0.1 eV per atom below their measured enthalpies, and made volumes 5% too small, on average. Its competing phases and elements may have used any of our builds. Put on one zero, their energies agreed within 0.13 meV per atom in nine of ten, but about one magnetic run in fifty ended in another state."}, "notes": ["The hull is built from a list of measured and predicted phases of these elements, in the same method. Most of those were relaxed by a learned potential and then loosely by DFT, which in a few left the potential's cell as it was.", "In our tests the cohesive energies of 22 transition metals missed by 0.4 eV per atom on average, and a compound carries its elements' errors in proportion.", "The formation energy leaves out zero-point energy, which matters with so much hydrogen.", "The cohesive energy is relative to free atoms, and not to free molecules.", "An organic compound can lie far above the hull and still keep, since its bonds change only over high barriers.", "The groups are judged by their atoms' distances, and leave out bonds to metals.", "A label such as H1 counts that element's sites, in the structure's order.", "Our list of phases has no other structure of this formula, so none was compared.", "In a crystal of molecules, the gap in r²SCAN+rVV10 was typically 35 to 45% narrower than by G₀W₀ in our tests."], "structure": {"cell": {"a": 7.853, "b": 10.054, "c": 10.762, "alpha": 92.39, "beta": 110.73, "gamma": 107.06}, "sites": [["N", "2i", 0.0404, 0.3791, 0.2054], ["H", "2i", 0.0699, 0.9368, 0.4097], ["H", "2i", 0.0721, 0.1541, 1.0163], ["H", "2i", 0.1019, 0.6754, 0.0205], ["H", "2i", 0.0969, 0.0255, 0.8231], ["H", "2i", 0.117, 0.8557, 0.6132], ["H", "2i", 0.1569, 0.3247, 0.576], ["H", "2i", 0.1826, 0.8096, 0.8476], ["H", "2i", 0.2481, 0.7647, 0.449], ["H", "2i", 0.2201, 0.5085, 0.0619], ["H", "2i", 0.2597, 0.559, 0.7944], ["H", "2i", 0.2844, 0.3914, 0.8501], ["H", "2i", 0.35, 0.5381, 0.519], ["H", "2i", 0.4333, 0.6547, 0.3543], ["H", "2i", 0.4261, 0.6616, 0.1187], ["H", "2i", 0.4201, 0.3746, 0.2122], ["Cr", "2i", 0.292, 0.9383, 0.2351], ["C", "2i", 0.0058, 0.1729, 0.9147], ["C", "2i", 0.0201, 0.1004, 0.8066], ["C", "2i", 0.0285, 0.7603, 0.6321], ["C", "2i", 0.0636, 0.7353, 0.7633], ["C", "2i", 0.0733, 0.8768, 0.3253], ["C", "2i", 0.0955, 0.7295, 0.1069], ["C", "2i", 0.1221, 0.3393, 0.4718], ["C", "2i", 0.1744, 0.7801, 0.3476], ["C", "2i", 0.1859, 0.4744, 0.3056], ["C", "2i", 0.1878, 0.7059, 0.238], ["C", "2i", 0.2308, 0.4587, 0.4404], ["C", "2i", 0.3004, 0.6036, 0.2661], ["C", "2i", 0.359, 0.0306, 0.1084], ["C", "2i", 0.3459, 0.4902, 0.82], ["C", "2i", 0.3534, 0.5651, 0.1482], ["C", "2i", 0.3786, 0.1107, 0.3365], ["C", "2i", 0.468, 0.075, 0.6944], ["C", "2i", 0.4789, 0.4748, 0.1829], ["O", "2i", 0.3164, 0.0875, 0.6493], ["O", "2i", 0.4058, 0.0954, 0.0324], ["O", "2i", 0.434, 0.2221, 0.4]], "relaxed_in": "r²SCAN+rVV10", "before_relaxation": {"source": "a measured one from the Crystallography Open Database", "space_group": "P-1", "cell": {"a": 7.951, "b": 10.24, "c": 11.085, "alpha": 94.46, "beta": 110.84, "gamma": 106.65}, "sites": [["N", "2i", 0.0395, 0.3786, 0.2018], ["H", "2i", 0.0676, 0.9201, 0.4017], ["H", "2i", 0.0758, 0.1745, 0.9895], ["H", "2i", 0.0939, 0.6697, 0.0424], ["H", "2i", 0.0961, 0.0532, 0.8118], ["H", "2i", 0.1115, 0.8335, 0.6287], ["H", "2i", 0.139, 0.3326, 0.5464], ["H", "2i", 0.1659, 0.7998, 0.8394], ["H", "2i", 0.2363, 0.7655, 0.4352], ["H", "2i", 0.2378, 0.5108, 0.0777], ["H", "2i", 0.2803, 0.5525, 0.7939], ["H", "2i", 0.3022, 0.4117, 0.8421], ["H", "2i", 0.3249, 0.5278, 0.5013], ["H", "2i", 0.4174, 0.6476, 0.3468], ["H", "2i", 0.4188, 0.6459, 0.1325], ["H", "2i", 0.4349, 0.3919, 0.2147], ["Cr", "2i", 0.2813, 0.928, 0.2391], ["C", "2i", 0.0143, 0.187, 0.9048], ["C", "2i", 0.0255, 0.1131, 0.7983], ["C", "2i", 0.0345, 0.7545, 0.6436], ["C", "2i", 0.0659, 0.7331, 0.7698], ["C", "2i", 0.0717, 0.8697, 0.3299], ["C", "2i", 0.0894, 0.7192, 0.1145], ["C", "2i", 0.1137, 0.3439, 0.46], ["C", "2i", 0.1745, 0.7772, 0.3503], ["C", "2i", 0.183, 0.4735, 0.3031], ["C", "2i", 0.1852, 0.7009, 0.2418], ["C", "2i", 0.2242, 0.4599, 0.4331], ["C", "2i", 0.2988, 0.601, 0.269], ["C", "2i", 0.3366, 0.0096, 0.1085], ["C", "2i", 0.3512, 0.4935, 0.8163], ["C", "2i", 0.3532, 0.5617, 0.1545], ["C", "2i", 0.3683, 0.1061, 0.3356], ["C", "2i", 0.4733, 0.0766, 0.6904], ["C", "2i", 0.4795, 0.4745, 0.1885], ["O", "2i", 0.3207, 0.0812, 0.6463], ["O", "2i", 0.3729, 0.0649, 0.0298], ["O", "2i", 0.4257, 0.2184, 0.3944]]}}, "values": {"formation_energy_eV_per_atom": -0.136, "energy_above_hull_meV_per_atom": 273, "cohesive_energy_eV_per_atom": 5.16, "band_gap_eV": 3.13, "gap_is_direct": true, "least_direct_gap_eV": 3.13, "density_g_per_cm3": 1.53, "volume_Å3_per_atom": 9.86, "magnetic_order": "none", "covalent_groups_of_non_metals_per_formula_unit": {"C15H15N": 1, "CO": 3}, "dimensions_of_bonding": 0, "is_polar": false, "nearest_neighbours_Å": {"H–C": 1.08, "C–O": 1.16, "C–C": 1.33, "N–C": 1.33, "Cr–C": 1.81}, "neighbours": {"N": "2 C at 1.33 and 1.34 Å (118° apart)", "H1, H2, H3, H4, H5, H6, H7, H8, H9, H10, H11, H12, H13, H14 and H15": "1 C at 1.08 to 1.10 Å", "Cr": "9 C (3 at 1.81 to 1.82 and 6 at 2.21 to 2.25 Å)", "C1, C2, C5, C6 and C8": "1 H at 1.08 Å, 2 C at 1.40 to 1.42 Å (C–C–C 119 to 121°) and 1 Cr at 2.21 to 2.25 Å", "C3, C7 and C11": "1 H at 1.08 Å and 2 C at 1.39 Å (C–C–C 118 to 119°)", "C4": "1 H at 1.09 Å, 1 N at 1.33 Å and 1 C at 1.39 Å (N–C–C 123°)", "C9": "1 N at 1.34 Å and 2 C at 1.39 and 1.52 Å", "C10": "3 C (1 at 1.41, 1 at 1.42 and 1 at 1.52 Å) and 1 Cr at 2.24 Å", "C12": "1 H at 1.09 Å and 3 C (2 at 1.52 and 1 at 1.54 Å)", "C13, C16 and C17": "1 O at 1.16 Å and 1 Cr at 1.81 to 1.82 Å (O–C–Cr 177 to 179°)", "C14": "2 H at 1.08 and 1.09 Å (117° apart) and 1 C at 1.33 Å", "C15": "2 H at 1.09 and 1.10 Å (108° apart) and 2 C at 1.49 and 1.54 Å (C–C–C 112°)", "C18": "1 H at 1.09 Å and 2 C at 1.33 and 1.49 Å (C–C–C 124°)", "O1, O2 and O3": "1 C at 1.16 Å"}, "lowest_mixture_of_other_formulas": [{"formula": "C", "share_of_atoms": 0.414}, {"formula": "CH4", "space_group": "I-43m", "share_of_atoms": 0.296, "formation_energy_eV_per_atom": -0.258, "structure_is_from": "the Materials Project"}, {"formula": "NH3·H2O", "space_group": "Pbca", "share_of_atoms": 0.184, "formation_energy_eV_per_atom": -0.675}, {"formula": "CrO(OH)", "space_group": "Pmn2_1", "share_of_atoms": 0.105, "formation_energy_eV_per_atom": -1.982, "structure_is_from": "the Materials Project"}], "energy_above_that_mixture_meV_per_atom": 273}, "measured": ["Measured at 173 K: a = 7.951 Å, b = 10.240 Å, c = 11.085 Å, α = 94.46°, β = 110.84° and γ = 106.65° (Duke et al., Organometallics, 2014; COD 4082342). The relaxed volume is 5.3% smaller. In the measured cell, the relaxed fractional coordinates put the farthest atom 0.38 Å from its measured place."], "notes_on_the_results": {"notes": ["DFT reaches this structure both by itself and after a learned potential has taken the relaxation's first steps. No distortion of lower symmetry was looked for, except any that an order of spins or orbitals brings, so the crystal may be unstable against one.", "Its volume ends 5% smaller than in the measured structure from which it began. The calculation leaves out thermal and zero-point expansion.", "The strongest bonds, judged by their lengths, form separate CrC₁₈O₃NH₁₅ groups, and the shortest contact between those is N–H at 2.25 Å. Between atoms other than H it is O–O at 2.94 Å.", "The formation energy is relative to N₂ molecules, H₂ molecules, antiferromagnetic bcc Cr, graphite and O₂ molecules.", "No moments survive from a start with parallel spins.", "The band gap is direct, at the zone-boundary point k = (−0.5, 0.5, 0.5). The valence bands are as high at the zone-boundary point k = (0.5, 0, −0.5), to within 0.01 eV. Here k is in the reciprocal axes of the conventional cell."]}, "run_times": {"relaxation_and_ground_state": ["The learned potential PET-OMat, first guess at the structure, which DFT may not use (76 atoms): 50 s on 4 vCPUs (AMD EPYC).", "r²SCAN+rVV10 single point, 2 runs (76 atoms, 12 k-points, spin-polarised): 16 to 22 s each on 16 vCPUs (AMD EPYC).", "r²SCAN+rVV10 relaxation, 4 runs (76 atoms): from 13 s (18 k-points, 2 steps) to 36 s (12 k-points, 17 steps) on 16 vCPUs (AMD EPYC), summing to 1.9 min.", "r²SCAN+rVV10 single point with band energies, 2 runs (76 atoms, 18 k-points): 22 s (bands at 30 k-points) and 33 s (bands at 96 k-points) on 16 vCPUs (AMD EPYC).", "Together these used 58 vCPU-minutes."]}}